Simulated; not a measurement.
{"formula": "Hf3Co4As4", "space_group": "Pm", "property": "band gap", "method": {"name": "HSE06, without phonons or spin–orbit coupling", "program": "dft", "known_error": "In our tests HSE06 closed several narrow gaps, of up to 0.3 eV, and an optical one of 0.75 eV. A zero can also be false where the real crystal has a lower symmetry."}, "notes": ["The run keeps the crystal's symmetry, so it could miss a gap that needs orbitals or charges to order.", "The remaining notes are on the crystal's structure and ground state.", "r²SCAN puts the magnetic metals Cr, Fe and Co too low in energy beside many of their compounds, so one that has been made can seem unstable, most of all where that element is among its competing phases.", "r²SCAN can give a metal moments that are too large, or that the real one lacks, and can choose the wrong order."], "caution": "The crystal's structure or ground state is in some doubt; see the notes after the results.", "structure": {"cell": {"a": 6.294, "b": 3.854, "c": 7.087, "beta": 91.08}, "sites": [["Hf", "1a", 0, 0, 0], ["Hf", "1a", 0.4902, 0, 0.8571], ["Hf", "1b", 0.5254, 0.5, 0.4765], ["Co", "1a", 0.3903, 0, 0.2302], ["Co", "1a", 0.8578, 0, 0.6239], ["Co", "1b", 0.1766, 0.5, 0.7317], ["Co", "1b", 0.6652, 0.5, 0.1118], ["As", "1a", 0.2207, 0, 0.5352], ["As", "1a", 0.765, 0, 0.3021], ["As", "1b", 0.2859, 0.5, 0.0725], ["As", "1b", 0.7924, 0.5, 0.7933]], "relaxed_in": "r²SCAN", "starting_structure": "a calculated one from the Open Quantum Materials Database"}, "values": {"band_gap_eV": 0.0}, "ground_state": {"method": "r²SCAN", "program": "dft", "energy_above_hull_meV_per_atom": 78, "band_gap_eV": 0.0, "band_gap_with_spin_orbit_eV": 0.0, "magnetic_order": "ferromagnetic", "kind_of_order_is_decided_in_this_method": false}, "notes_on_the_results": {"notes": ["Neither spin has a gap at the Fermi level in HSE06.", "The remaining notes are on the crystal's structure and ground state.", "The magnetic order is undecided, since the lowest states are too close to rank with confidence."]}, "run_times": {"this_property": ["HSE06 single point with band energies (11 atoms, 105 k-points, bands at 13 k-points, spin-polarised): 49 min on 16 vCPUs (AMD EPYC).", "HSE06 single point, with its SCF unconverged (11 atoms, 105 k-points, spin-polarised): 5.4 min on 16 vCPUs (Intel Xeon).", "HSE06 single point (11 atoms, 105 k-points, spin-polarised): 29 min on 16 vCPUs (Intel Xeon).", "Together these used 22 vCPU-hours."]}}